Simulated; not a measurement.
{"formula": "CaMgGe2S6", "space_group": "C2/c", "property": "band gap", "method": {"name": "HSE06, without phonons or spin–orbit coupling, but for the values that name the coupling", "program": "dft", "known_error": "In our tests on 150 semiconductors to which it gave 1 to 4 eV, HSE06 missed the measured gap by 0.3 eV on average, and was up to about 1 eV too narrow in ionic ones."}, "notes": ["Coordinates of k are in the reciprocal axes of the conventional cell."], "structure": {"cell": {"a": 12.172, "b": 11.917, "c": 6.384, "beta": 101.38}, "sites": [["Ca", "4e", 0, 0.102, 0.25], ["Mg", "4e", 0, 0.7175, 0.25], ["Ge", "8f", 0.1989, 0.4144, 0.2758], ["S", "8f", 0.1169, 0.0965, 0.6705], ["S", "8f", 0.1261, 0.2673, 0.1052], ["S", "8f", 0.1401, 0.426, 0.5953]], "relaxed_in": "r²SCAN", "starting_structure": "a calculated one from the Alexandria database"}, "values": {"band_gap_eV": 2.35, "gap_type": "indirect", "valence_top_at": "zone-boundary point k = (1, 0, 0)", "conduction_bottom_at": "Γ", "least_direct_gap_eV": 2.43, "least_direct_gap_at": "Γ", "band_gap_with_spin_orbit_eV": 2.35}, "ground_state": {"method": "r²SCAN", "program": "dft", "energy_above_hull_meV_per_atom": 94, "band_gap_eV": 1.73, "magnetic_order": "none"}, "notes_on_the_results": {"notes": ["Spin–orbit coupling doesn't change the gap in r²SCAN on this structure, and so is taken not to change HSE06's."]}, "run_times": {"this_property": ["HSE06 single point with band energies (20 atoms, 24 k-points, bands at 2 k-points): 34 s on 16 vCPUs (AMD EPYC).", "r²SCAN+SOC single point with band energies (20 atoms, 24 k-points, with a search for the band edges over many further k-points): 23 s on 16 vCPUs (AMD EPYC).", "Together these used 15 vCPU-minutes.", "Of these, the runs added for a study of the band edges with spin–orbit coupling (methods run: r²SCAN+SOC) used 6.1 vCPU-minutes.", "A calculation may also rest on runs that weren't added for it."]}}